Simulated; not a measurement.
{"formula": "PdPtCuSn", "space_group": "F-43m", "property": "orbital make-up of the electronic states", "method": {"name": "r²SCAN, with Löwdin's projections of the states", "program": "our DFT code", "known_error": "In our tests on 61 crystals, our DFT code and VASP agreed within 0.05 eV on a centre and 1 point on a share nine times in ten, but another choice of orbitals often changes a share by 10 to 60% of itself, and typically moves a centre by 0.1 eV, or by 0.3 for an early metal's d and 0.7 for a metal's p."}, "notes": ["Our DFT code projects the states on free atoms' orbitals, made orthogonal by Löwdin's method, and our own script averages over energy, so counts and shares are approximate.", "A shell's centre is the mean energy of the middle 80% of its filled states, over all its element's atoms, and its marks are the means around their 10% and 90% points. Its count includes its share of the bonds, so a formally empty shell has one too.", "Energies are from the Fermi level, and states are counted down to −12 eV, or −17 for Sn 5s and Sn 5p. A shell may have gaps between its marks, so its centre is a mean and needn't be a level. Weight in a distant band can pull a mark far out, and the centre too.", "Densities of states are of both spins, and are converged to about 5%, except beside narrow peaks and in dips. Those at the Fermi level are averaged over about 0.1 eV, so beside a steep edge they take in its tail.", "The rest of the states lies in shells that aren't named, such as most elements' outer s, or in no orbital, as between the atoms. Most metals' empty p shells aren't projected on, so their neighbours' counts and shares take in part of that weight.", "These states are calculated without spin–orbit coupling, which would split Pt 5d and Sn 5p."], "values": {"filled_shells": {"Pd 4d": {"electrons_per_atom": 9.4, "centre_eV": -3.34, "lower_mark_eV": -5.4, "upper_mark_eV": -1.5}, "Pt 5d": {"electrons_per_atom": 9.2, "centre_eV": -3.64, "lower_mark_eV": -5.6, "upper_mark_eV": -1.5}, "Cu 3d": {"electrons_per_atom": 9.8, "centre_eV": -2.6, "lower_mark_eV": -4.2, "upper_mark_eV": -1.7}, "Sn 5s": {"electrons_per_atom": 1.3, "centre_eV": -8.74, "lower_mark_eV": -10.3, "upper_mark_eV": -3.0}, "Sn 5p": {"electrons_per_atom": 2.8, "centre_eV": -4.52, "lower_mark_eV": -6.8, "upper_mark_eV": -0.7}}, "states_at_the_fermi_level_per_eV_per_atom": 0.37, "mean_states_per_eV_per_atom_in_ranges_from_the_fermi_level": {"−1.5 to 0 eV": 0.41, "−0.3 to 0 eV": 0.4, "0 to 0.3 eV": 0.35, "0 to 1.5 eV": 0.31}, "shares_at_the_fermi_level_percent": {"Sn 5p": 29, "Pt 5d": 21, "Pd 4d": 18, "Cu 3d": 8, "Sn 5s": 5, "the rest": 19}, "states_at_the_fermi_level_per_eV_per_atom_of_its_element": {"Pd 4d": 0.27, "Pt 5d": 0.31, "Cu 3d": 0.12, "Sn 5s": 0.074, "Sn 5p": 0.43}}, "structure": {"cell": {"a": 6.284}, "sites": [["Pd", "4a", 0, 0, 0], ["Pt", "4b", 0.5, 0.5, 0.5], ["Cu", "4c", 0.25, 0.25, 0.25], ["Sn", "4d", 0.75, 0.75, 0.75]], "relaxed_in": "r²SCAN", "starting_structure": "a calculated one from the Alexandria database"}, "ground_state": {"method": "r²SCAN", "program": "our DFT code", "energy_above_hull_meV_per_atom": 54, "magnetic_order": "none"}, "notes_on_the_results": {"notes": ["Within 1.5 eV of the Fermi level the density of states, per eV and atom and averaged over about 0.1 eV, is highest (1.18) at the lower end of that range. Within 1.5 eV of the Fermi level it is lowest (0.22) at the upper end of that range."]}, "run_times": {"this_property": ["Our DFT code, r²SCAN single point with density of states (4 atoms, 10×10×10 k-mesh, 18×18×18 k-mesh for the density of states): 43 s on 4 vCPUs (Intel Xeon)."]}}